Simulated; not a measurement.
{"formula": "Lu2Ge2O7", "space_group": "P-1", "property": "point defect", "of": {"defect": "interstitial Ge"}, "method": {"name": "r²SCAN supercell at one k-point, searched from several starting structures in PBEsol, corrected for its size, and set against HSE06's band edges", "program": "VASP 6.6.1, with our DFT code for the band edges and the permittivity, and pydefect 0.10.1 for the correction"}, "notes": ["Charges from +4 to −2 were calculated, in a supercell of 88 atoms whose images lie 9.9 Å apart. There, at one mean-value k-point, away from Γ, VASP relaxed 26 defect structures with PBEsol, and then, with r²SCAN, the best at each charge that the defect held. A relaxation stops, often at its first step in the second functional, once it is predicted to gain under 4 meV more in the first or 8 meV in the second, and that gain is counted. One that runs out of steps may have up to 50 meV left. The size correction (after Kumagai and Oba) uses a static permittivity of 11.0 to 14.9 by axis.", "The remaining notes are on the crystal's structure and ground state.", "The gap in r²SCAN is typically 20 to 30% too narrow, by our tests."], "caution": "Some of these results are doubtful; see the notes after them.", "values": {"host_band_gap_eV": 5.3, "stable_charges": [4, 2, 0, -2], "transition_levels": [{"charges": "+4/+2", "above_valence_band_eV": 2.42, "below_conduction_band_eV": 2.88}, {"charges": "+2/0", "above_valence_band_eV": 3.39, "below_conduction_band_eV": 1.92}, {"charges": "0/-2", "above_valence_band_eV": 4.34, "below_conduction_band_eV": 0.97}], "formation_energy_with_fermi_level_at_valence_band_top_eV": {"+4": -7.36, "+3": -4.16, "+2": -2.51, "+1": 1.14, "0": 4.27, "-1": 8.96, "-2": 12.95}, "formation_energy_with_fermi_level_in_mid_gap_eV": 2.8, "growth_for_these_energies": {"favours_the_defect": "most", "chemical_potentials_from_elements_at_0_K_eV": {"Ge": 0.0}, "in_equilibrium_with": ["the phases into which the crystal would decompose, in its place", "elemental Ge"]}, "opposite_growth": {"chemical_potentials_from_elements_at_0_K_eV": {"Ge": -3.25}, "in_equilibrium_with": ["the phases into which the crystal would decompose, in its place", "O₂ gas at 1000 K and 1 bar", "solid GeO₂ from the Materials Project"], "adds_to_formation_energy_eV": 3.25}, "capture_of_a_carrier": {"charge_before": 0, "captures": "hole", "zero_phonon_line_eV": 3.13, "relaxation_energy_eV": 1.38, "mean_phonon_energy_meV": 43, "huang_rhys_factor": null, "classical_barrier_to_nonradiative_capture_eV": 0.55, "emission_peak_if_radiative_eV": 1.74, "emission_width_at_300_K_eV": 0.7}}, "structure": {"cell": {"a": 6.583, "b": 6.795, "c": 6.824, "alpha": 83.87, "beta": 63.16, "gamma": 82.19}, "sites": [["Lu", "2i", 0.2313, 0.4462, 0.2434], ["Lu", "2i", 0.2447, 0.8444, 0.8366], ["Ge", "2i", 0.2302, 0.9387, 0.3514], ["Ge", "2i", 0.298, 0.3336, 0.7299], ["O", "2i", 0.0385, 0.9008, 0.6403], ["O", "2i", 0.1369, 0.1613, 0.9271], ["O", "2i", 0.1435, 0.4632, 0.5959], ["O", "2i", 0.2555, 0.7657, 0.1692], ["O", "2i", 0.3516, 0.5114, 0.87], ["O", "2i", 0.3921, 0.1442, 0.2453], ["O", "2i", 0.4481, 0.7937, 0.4518]], "relaxed_in": "r²SCAN", "starting_structure": "a calculated one from the Open Quantum Materials Database"}, "ground_state": {"method": "r²SCAN", "program": "our DFT code", "energy_above_hull_meV_per_atom": 46, "magnetic_order": "none"}, "notes_on_the_results": {"notes": ["Aligned by the mean electrostatic potential, HSE06's valence-band top lies 0.82 eV below r²SCAN's, and its conduction-band bottom 0.33 eV above r²SCAN's, whose gap is 4.15 eV with the supercell's settings. Unless it is said below, a deep level stays put while those edges move, so its depth changes by that edge's shift.", "The level (+4/+2) takes more than one electron at once (negative U), and there the charge +3 lies 0.77 eV higher. The level (+2/0) takes more than one electron at once (negative U), and there the charge +1 lies 0.26 eV higher. The level (0/−2) takes more than one electron at once (negative U), and there the charge −1 lies 0.36 eV higher.", "At a charge of +2, it has 3 O at 1.86 to 1.93 Å, and one Lu atom has moved 1.0 Å away from it. At a charge of +4, it has 5 O at 1.76 to 2.13 Å, and one Ge atom has moved 1.7 Å away from it. At a charge of 0, it has 2 O at 1.85 to 1.94 Å, and one O atom has moved 1.6 Å away from it. At a charge of −2, it has 2 O at 1.90 to 1.97 Å, and 2 O atoms have moved 1.3 Å off their sites.", "These energies put the crystal 5 meV per atom above its competing phases of other formulas, which is within the functional's error, so it is taken as level with them, which narrows the chemical potentials' range or fixes them.", "At a charge of 0 the defect can capture a hole from the valence-band top, which frees 3.13 eV. The atoms then move, by 11.6 amu^½ Å in mass-weighted distance, and give 1.38 eV to phonons, so the emission peaks at 1.74 eV. Of that relaxation, 0.33 eV is the correction for the cell's size, mostly for the ions' polarisation beyond it. The motion and its forces are only those within the cell. By the forces that set off that motion, the phonons' mean energy is 43 meV, and so the Huang–Rhys factor is 32. That makes the band 0.58 eV wide at half its height in the cold, and 0.70 eV at 300 K. The two states' parabolas cross 0.55 eV up, which is the classical barrier to capture without light. Any error in HSE06's gap passes into these energies. This capture is at the level (+1/0), 3.13 eV above the valence-band top and 2.18 eV below the conduction-band bottom. That isn't among the levels above, since the state at a charge of +1 misses being stable by 0.26 eV where it comes nearest. In that state, with one unpaired electron and 52% of the atoms' spin on one Ge and one O, it has 3 O at 1.90 Å, and one O atom has moved 1.2 Å off its site. Stiff modes rule the phonons' mean energy, and far softer ones the atoms' motion, so that Huang–Rhys factor can't be trusted. The hole is taken from its band's edge, though by this method it first traps itself in this crystal, by 0.93 eV, which would lower the zero-phonon line by as much. In our tests in GaN, this method's emission peaks were 0.15 to 0.9 eV too low.", "At a charge of 0 at least one starting structure didn't settle, or rearranged the whole cell, and is left out.", "O₂ is taken as no richer than at 1000 K and 1 bar, and all else is at 0 K. With the Fermi level less than 1.84 eV above the valence-band top its energy is below zero, so it would form until it had pushed the Fermi level back.", "The size correction reaches 2.6 eV, so the energy at a charge of +4 and +3 is less sure. Each charge's spin was chosen at a k-point that splits degenerate levels, and in PBEsol unless another came close there, so a higher one may be the true one. Only its likeliest places were calculated, so a lower one may have been missed. Only the nearest neighbours are listed, so longer bonds may be left out. HSE06 often makes so wide a gap too narrow, by a few tenths of an eV or, in the widest, by over 2 eV, so levels may lie further from one edge or both than is given, and one just inside the true gap may be missed. The edges' error also passes into the formation energies of charged states, and of those with a shallow or localised carrier.", "The remaining notes are on the crystal's structure and ground state.", "The crystal's relaxation began in space group P1 with 22 atoms in the primitive cell, and ended within 0.03 Å of the higher symmetry of space group P-1.", "The crystal lies 46 meV per atom above another structure of this formula, one built by analogy with a form of Ho₂Ge₂O₇, in space group Fd-3m.", "Another structure of this formula, a measured one (COD 1563634) in space group P4_12_12, lies 28 meV per atom below the crystal."], "on_the_method": {"known_error": "This sort of defect wasn't checked systematically, but donors' levels deeper than 0.1 eV were 0.4 eV from measured ones on average, and anion vacancies' 0.6 eV; formation energies were 0.5 eV off for Schottky and Frenkel pairs, nearly all in halides, and a like calculation of neutral oxygen vacancies was 0.8 eV off."}}, "run_times": {"this_property": ["Our DFT code, r²SCAN single point (22 atoms, 36 k-points): 20 s on 4 vCPUs (AMD EPYC).", "Our DFT code, r²SCAN single point (22 atoms, 180 k-points): 25 s on 16 vCPUs (AMD EPYC).", "Our DFT code, HSE06 single point with band energies (22 atoms, 3×3×3 k-mesh, bands at 1 k-point): 1.9 min on 16 vCPUs (AMD EPYC).", "Our DFT code, r²SCAN single point with band energies (22 atoms, 80 k-points, bands at 4 k-points): 16 s on 16 vCPUs (AMD EPYC).", "Our DFT code, r²SCAN DFPT Γ-point phonons, permittivity and Born charges with their ground state (22 atoms, 36 k-points, further k-points of its own for the field's response): 54 s on 16 vCPUs (AMD EPYC).", "pydefect, finite-size charge corrections, 30 runs: 1 to 4 s each on 4 vCPUs, summing to 71 s.", "Its runs, timed or not, include those on the perfect crystal, and any on an element, but not those behind its hull of competing phases."]}}